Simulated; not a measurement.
{"formula": "K2PdAs2", "space_group": "Cmcm", "property": "dielectric response", "method": {"name": "r²SCAN perturbation theory for the field, and r²SCAN+rVV10 finite displacements for the vibrations, at 0 K", "program": "dft", "known_error": "In our tests against measurements, in r²SCAN, electronic permittivities over 5, in transition metals' compounds, were typically 16% too high (12 crystals), and static ones under 20 in those compounds were 13% off (10, mostly measured at room temperature)."}, "notes": ["In our tests on crystals that have gaps under 1.5 eV and no Pb or Bi, the electronic permittivity was up to 40% off.", "The indices and the reflectance, at normal incidence, hold well below the gap and above the vibrations, and the polarisability is by Clausius and Mossotti's relation. A single permittivity is a mean over directions, and the single index and the reflectance follow from the mean electronic permittivity. The principal indices are listed lowest first, and the birefringence is their spread.", "Tensors have x along a and y in the plane of a and b, and a Born tensor is that of the atom at its site's listed position, with a row for each direction of the field. An element's sites are numbered in the structure's order.", "The listed frequencies are harmonic, at Γ and transverse, with each degenerate set given once. Stability away from Γ wasn't calculated."], "caution": "Some of these results are doubtful; see the notes after them.", "values": {"static_permittivity": 11.5, "electronic_permittivity": 7.54, "ionic_permittivity": 3.96, "refractive_index": 2.75, "principal_refractive_indices": [2.52, 2.534, 3.137], "birefringence": 0.617, "reflectance_below_the_gap": 0.217, "electronic_polarisability_Å3_per_formula_unit": 22.4, "static_permittivity_tensor": [[11.2, 0, 0], [0, 9.62, 0], [0, 0, 13.7]], "electronic_permittivity_tensor": [[6.42, 0, 0], [0, 6.35, 0], [0, 0, 9.84]], "born_charges_e": [{"site": "K1", "mean": 1.24, "tensor": [[0.81, 0, 0], [0, 1.66, 0], [0, 0, 1.26]]}, {"site": "K2", "mean": 1.23, "tensor": [[1.63, 0, 0], [0, 0.84, 0], [0, 0, 1.22]]}, {"site": "Pd", "mean": -0.07, "tensor": [[0.32, 0, 0], [0, -0.16, -0.47], [0, -0.04, -0.38]]}, {"site": "As", "mean": -1.2, "tensor": [[-1.38, 0.71, 0], [1.63, -1.17, 0], [0, 0, -1.05]]}], "infrared_active_frequencies_cm-1": [65, 82, 83, 88, 95, 115, 118, 124, 148, 156, 208, 232, 283], "permittivity_that_each_adds": [0.14, 0.72, 0.01, 0.44, 0.89, 0.53, 0.41, 0.15, 0.37, 0.15, 0.02, 0.02, 0.11], "other_optical_frequencies_cm-1": [46, 56, 83, 97, 104, 109, 125, 132, 137, 146, 152, 158, 177, 287], "highest_polar_longitudinal_frequency_cm-1": 291}, "structure": {"cell": {"a": 6.437, "b": 14.308, "c": 5.954}, "sites": [["K", "4c", 0, 0.2046, 0.25], ["K", "4c", 0, 0.5821, 0.25], ["Pd", "4a", 0, 0, 0], ["As", "8g", 0.1871, 0.8869, 0.25]], "relaxed_in": "r²SCAN+rVV10", "starting_structure": "a calculated one from the Materials Project"}, "ground_state": {"method": "r²SCAN+rVV10", "program": "dft", "energy_above_hull_meV_per_atom": 0, "magnetic_order": "none"}, "notes_on_the_results": {"notes": ["The least direct gap is only 0.90 eV in r²SCAN+rVV10, whose gaps are usually too narrow, so the electronic permittivity and the figures that grow with it may be too large. In our tests r²SCAN's ε∞ was 7% above measurement in GaAs, but 29% in Cu₂O, whose band edge has d states.", "Of the 3.96 that the ions add to the mean permittivity, 0.89 comes from the vibration at 95 cm⁻¹ (kinetic energy 73% K and 19% As), 0.72 from that at 82 cm⁻¹ (84% K and 10% As) and 0.53 from that at 115 cm⁻¹ (83% K and 13% Pd). The lowest vibration that adds 0.1 or more is at 65 cm⁻¹ (63% As and 30% Pd), and adds 0.14. The polar vibrations' mean frequency, weighted by what each adds and taken over inverse squares, is 100 cm⁻¹.", "The lowest optical vibration's kinetic energy is 99% As, and the highest one's 99% As.", "The structure's symmetry forbids piezoelectricity.", "The remaining notes are on the crystal's structure and ground state.", "At its size, the gap in r²SCAN+rVV10 is typically 20 to 40% too narrow, by our tests, and can be under half the real one."]}, "run_times": {"this_property": ["r²SCAN+rVV10 finite-difference Γ-point phonons with their ground state (10 atoms, 96 k-points): 65 s on 16 vCPUs (AMD EPYC).", "r²SCAN DFPT permittivity and Born charges with their ground state (10 atoms, 96 k-points, 810-point k-mesh for the density and further k-points of its own for the field's response): 2.3 min on 16 vCPUs (AMD EPYC).", "Together these used 55 vCPU-minutes."]}}